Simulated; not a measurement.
{"formula": "Sc4Ni2IrZn", "space_group": "R-3m", "property": "relaxed structure and formation energy", "method": {"name": "r²SCAN", "program": "dft", "known_error": "On alloys and other crystals with few anions or none in our tests, it missed measured formation enthalpies by 0.05 eV per atom and volumes by 1.5% on average. Its competing phases and elements may have used any of our builds. Put on one zero, their energies agreed within 0.13 meV per atom in nine of ten, but about one magnetic run in fifty ended in another state."}, "notes": ["A learned potential took the relaxation's first steps, and DFT finished it. No distortion of lower symmetry was looked for, except any that an order of spins or orbitals brings, so the crystal may be unstable against one.", "The values with spin–orbit coupling rest on a further run, with no atom moved. All the others leave it out.", "The hull is built from a list of measured and predicted phases of these elements, in the same method. Most of those were relaxed by a learned potential and then loosely by DFT, which in a few left the potential's cell as it was.", "In our tests the cohesive energies of 22 transition metals missed by 0.4 eV per atom on average, and a compound carries its elements' errors in proportion.", "The states at the Fermi level are averaged over about 0.1 eV.", "A label such as Sc1 counts that element's sites, in the structure's order.", "The formation energy is relative to hcp Sc (ferromagnetic in r²SCAN, unlike the real metal; the moments lower that metal by about 40 meV per Sc atom), ferromagnetic fcc Ni, fcc Ir and hcp Zn.", "Our list of phases has no other structure of this formula, so none was compared."], "values": {"formation_energy_eV_per_atom": -0.624, "energy_above_hull_meV_per_atom": 11, "cohesive_energy_eV_per_atom": 4.88, "band_gap_eV": 0.0, "states_at_fermi_level_per_eV_per_atom": 0.59, "unenhanced_sommerfeld_coefficient_mJ_per_K2_per_mol_of_atoms": 1.4, "density_g_per_cm3": 6.94, "volume_Å3_per_atom": 16.59, "magnetic_order": "none", "list_of_orders": [{"order": "spins opposed in 1/3 of the Ni–Ni pairs at 4.53 Å (0.2 μB on Ni)", "energy_meV_per_magnetic_atom": -1.4}, {"order": "no moments", "energy_meV_per_magnetic_atom": 0}], "formation_energy_with_spin_orbit_eV_per_atom": -0.62, "band_gap_with_spin_orbit_eV": 0.0, "states_at_fermi_level_with_spin_orbit_per_eV_per_atom": 0.58, "dimensions_of_bonding": 3, "is_polar": false, "nearest_neighbours_Å": {"Sc–Ir": 2.73, "Sc–Ni": 2.74, "Sc–Zn": 2.8}, "neighbours": {"Sc1": "1 Ir at 2.73 Å, 4 Ni (3 at 2.76 and 1 at 2.87 Å), 3 Zn at 2.80 Å and 6 Sc (3 at 3.20 and 3 at 3.29 Å)", "Sc2": "4 Ni (1 at 2.74 and 3 at 2.79 Å), 3 Ir at 2.76 Å, 1 Zn at 2.84 Å and 6 Sc (3 at 3.16 and 3 at 3.20 Å)", "Ni": "8 Sc at 2.74 to 2.87 Å, 3 Ir at 3.21 Å and 3 Zn at 3.22 Å", "Ir": "8 Sc (2 at 2.73 and 6 at 2.76 Å) and 6 Ni at 3.21 Å", "Zn": "8 Sc (6 at 2.80 and 2 at 2.84 Å) and 6 Ni at 3.22 Å"}, "lowest_mixture_of_other_formulas": [{"formula": "Sc2NiIr", "space_group": "Fm-3m", "share_of_atoms": 0.4, "formation_energy_eV_per_atom": -0.826, "structure_is_from": "the Materials Project"}, {"formula": "Sc6IrZn5", "space_group": "Cmmm", "share_of_atoms": 0.3, "formation_energy_eV_per_atom": -0.55, "structure_is_from": "Alexandria"}, {"formula": "ScNi", "space_group": "Pm-3m", "share_of_atoms": 0.3, "formation_energy_eV_per_atom": -0.466, "structure_is_from": "the Materials Project"}], "energy_above_that_mixture_meV_per_atom": 11}, "structure": {"cell": {"a": 4.534, "c": 22.361}, "sites": [["Sc", "6c", 0, 0, 0.1222], ["Sc", "6c", 0, 0, 0.373], ["Ni", "6c", 0, 0, 0.2506], ["Ir", "3a", 0, 0, 0], ["Zn", "3b", 0, 0, 0.5]], "relaxed_in": "r²SCAN", "before_relaxation": {"source": "a calculated one from the Alexandria database", "space_group": "R-3m", "cell": {"a": 4.566, "c": 22.502}, "sites": [["Sc", "6c", 0, 0, 0.1221], ["Sc", "6c", 0, 0, 0.3728], ["Ni", "6c", 0, 0, 0.25], ["Ir", "3a", 0, 0, 0], ["Zn", "3b", 0, 0, 0.5]]}}, "notes_on_the_results": {"notes": ["This is the lowest state found from ten collinear starts. The list's distances and energies, per Ni, are from rougher runs with fewer k-points, on the structure relaxed from parallel spins. With the two compared states relaxed and with the full k-points, none of them lies lower."]}, "run_times": {"relaxation_and_ground_state": ["The learned potential PET-OMat, first guess at the structure, which DFT may not use (8 atoms): 8 s on 4 vCPUs (AMD EPYC).", "r²SCAN single point, 9 runs: from 10 s (8 atoms, 64 k-points, spin-polarised) to 42 s (16 atoms, 128 k-points, spin-polarised, light settings) on 4 vCPUs (AMD EPYC), summing to 3.3 min.", "r²SCAN single point, 6 runs (spin-polarised): from 17 s (16 atoms, 128 k-points, light settings) to 36 s (8 atoms, 864 k-points) on 16 vCPUs (AMD EPYC), summing to 2.3 min.", "r²SCAN relaxation, 2 runs (8 atoms, 256 k-points, spin-polarised, 4 steps): 12 to 15 s each on 16 vCPUs.", "r²SCAN single point with band energies (8 atoms, 392 k-points, bands at 180 k-points): 10 s on 16 vCPUs (AMD EPYC).", "r²SCAN single point with density of states (8 atoms, 196 k-points, 1,568-point k-mesh for the density of states): 15 s on 4 vCPUs (AMD EPYC).", "r²SCAN+SOC single point with density of states (8 atoms, 196 k-points, 1,568-point k-mesh for the density of states): 23 s on 16 vCPUs (AMD EPYC).", "Together these used 68 vCPU-minutes."]}}